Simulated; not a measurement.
{"property": "binding of a point defect to a dislocation", "host": "CdTe", "host_structure": "zinc-blende", "dislocation": "30° Shockley partial", "burgers_vector": "1/6⟨112⟩, 2.68 Å long", "line": "⟨110⟩", "glide_plane": "{111}", "core": "Te core", "form": "another bonding, which relaxed from the start 'glide set, with its core atoms paired along the line'", "defect": "Cu in place of Cd", "series": ["Substitutes for Cd, and its vacancy, at the 30° Shockley partial (Te core) in CdTe, by defect", "Cu in place of Cd at the dislocations of CdTe, by dislocation"], "definition": "The defect's energy in the perfect crystal less that at its best place found at the core, each over the same cell without it, so that a positive value means attraction. The defect is defined by the atoms added and removed, and may take any shape. The main value has the Fermi level 57% of the way up each method's own gap, which is about as near to the middle as the clean cores stay neutral in HSE06, and on each side the charge that HSE06 makes stable there, among those found. The cores' own bands keep their filling.", "cell": "A periodic cell of 576 atoms, 18.5 Å long along the line, has two straight dislocations of opposite sign, joined by a ribbon of intrinsic stacking fault. Each lies 22 Å from the nearest other, and the cell was strained to cancel its mean stress, except along the line. The two cores are chemically unlike, and can carry opposite charges, which shifts each one's electrostatic potential. One dislocation takes the defect.", "method": "Plane-wave PAW DFT in our DFT code, at 0 K, with no vibrations or spin–orbit coupling. Every run has a cutoff of 330 eV (the middle of its fade, and below the program's default for many elements), with our DFT code's larger frozen core for Cd and Te, and Gaussian smearing of 0.01 eV. r²SCAN relaxed the structures, at its own lattice. The values in HSE06 and a dielectric-dependent r²SCAN hybrid (13.3% exact exchange, which is 1/ε∞ in r²SCAN) are single points on those. Each supercell's energy follows our DFT code's search for lower electronic states, magnetic ones included. The exceptions are these runs, which lacked the memory for it, and began from r²SCAN's moments, or had no spin where it had none: HSE06 in the perfect crystal, at the charge +1. Of those, each open shell was also run with its total moment 2 μB higher, and where possible lower, and takes the lowest energy. The reference is a perfect supercell of 576 atoms with the same length along the line. Forces are under 0.02 eV/Å, at the k-point (¼, ¼, ¼). Charged cells have Kumagai and Oba's correction, with r²SCAN's static permittivity (a mean of 10.7), and the two cells are aligned by the potential at the atoms farthest from the cores. A charge counts only where our own test finds its carriers bound to the defect, and not spread through the cell or along a core. A carrier that only a hybrid's own relaxation would trap is missed.", "search": "At the core the learned potential PET-MAD made 62 relaxations, from unlike sites and from random leaps. At each charge of the main search another learned potential relaxed 42 starts. DFT relaxed 36 structures: the lowest of those and some sites picked for their strain or bonding, and at other charges its own lowest and some with a bond opened. The perfect crystal was searched likewise, with 7 in DFT.", "known_errors": "This kind of calculation missed its small check against measurements. In Si, r²SCAN binds neutral O 44% and neutral B 90% more strongly than measured, and neutral Au 53% more weakly, though measurements average over sites. A weaker check of sites, mostly against images of nitride alloys, passed with 9 of 10: in eight cases in GaN, AlN and diamond (four from one experiment) r²SCAN puts the solute on the observed side of the core, as its size alone would, and in GaN it picks the dislocation that gathers more Al, but not the one that gathers more Mg. Binding energies in other hosts, and the charge levels, are unchecked. In 15 repeats, a cell with 1.8 times the atoms changed r²SCAN's binding by 0.025 eV (3%) on average, and by up to 0.08 eV (20%) for a charged dopant in GaAs. In 5, a longer line changed it by 0.016 eV (1%) on average. In 29 random cases, two searches from different seeds, one twice as wide and neither with exchanges of atoms, gave main values within 0.05 eV in 25. For a vacancy and an interstitial in SiC they differed by 0.6 and 0.7 eV (19 and 66%). In 6 cases the energy at some charge differed by over 0.1 eV, so the other charges and the levels are less sure. On 67 bindings in 14 semiconductors, r²SCAN in VASP differed by 0.024 eV (2%) on average, and at most by 0.18 eV (43%), for Cu in InP. That leaves out five in which VASP ended in another spin state, and those in which it gave no value. In 58 tests of r²SCAN, PBEsol and RPBE on small cells, these settings gave forces within 0.5% of those at 600 eV with the default cores.", "doubts": ["A charged defect's binding here includes the electrostatic potential of a charged line, which depends on the distance to the other core, and in a real crystal on its screening."], "charge": {"at_the_core": 1, "in_the_perfect_crystal": -1}, "binding_energy_eV": {"r²SCAN": 0.06, "HSE06": 0.27, "dielectric-dependent r²SCAN hybrid": 0.04}, "agreement": "All find attraction. They span 0.23 eV, or 186% of their mean size.", "by_charge": {"+3": {"r²SCAN at the core": "4 Te at 2.56–2.63 Å, 0.0 μB, but not stable while the clean core is neutral, so the core itself may hold these carriers", "r²SCAN in the perfect crystal": "leaves holes in a band"}, "+2": {"r²SCAN at the core": "4 Te at 2.57–2.63 Å, 1.0 μB, but not stable while the clean core is neutral, so the core itself may hold these carriers", "r²SCAN in the perfect crystal": "not calculated"}, "+1": {"r²SCAN at the core": "4 Te at 2.57–2.63 Å, 0.0 μB", "r²SCAN in the perfect crystal": "4 Te at 2.60–2.62 Å, 2.0 μB", "binding_eV": {"r²SCAN": 1.2}}, "0": {"r²SCAN at the core": "4 Te at 2.57–2.65 Å, 1.0 μB", "r²SCAN in the perfect crystal": "4 Te at 2.61 Å, 1.0 μB", "binding_eV": {"r²SCAN": 0.29, "HSE06": 0.41}}, "−1": {"r²SCAN at the core": "4 Te at 2.58–2.62 Å, 0.0 μB", "r²SCAN in the perfect crystal": "4 Te at 2.61 Å, 0.0 μB", "binding_eV": {"r²SCAN": -0.26, "HSE06": -0.28}}}, "charge_levels": {"about": "Transitions between the charges that count, in eV above the perfect crystal's valence edge, so with no shallow, hydrogen-like ones. HSE06 has only the charges that r²SCAN makes stable, or nearly so, in or near its gap, at the core or in the crystal. The core's are given only within the window in which the clean core stays neutral, as judged by the clean array's bands and by opening or forming a bond to trap two carriers, with like trials of one. Here it's narrowed by a deeper trap, which separate runs found by relaxing a guest's charged form without the guest.", "r²SCAN": {"crystal's_gap": 1.17, "in_the_perfect_crystal": {"0/−1": 0.21}, "window": [0.55, 1.12], "at_the_core": {"+1/−1": 0.83}, "binding_eV_with_the_Fermi_level_at_the_window's_ends": [0.29, -0.26]}, "HSE06": {"crystal's_gap": 1.52, "in_the_perfect_crystal": {"0/−1": 0.22}, "window": [0.86, 1.46], "at_the_core": {"+1/−1": 1.14}, "binding_eV_with_the_Fermi_level_at_the_window's_ends": [0.28, -0.28]}}, "by_place": {"about": "r²SCAN's binding at each unlike place that it relaxed, with the charge −1 there and in the perfect crystal.", "columns": ["x from the core's middle (Å)", "y", "the clean site's volume (% over the crystal's)", "nearest atoms", "binding (eV)"], "rows": [[12.6, -10.8, 0.0, "4 Te at 2.61 Å", 0.01, "between the dislocations"], [4.2, 0.6, -0.9, "4 Te at 2.58–2.62 Å", -0.26], [2.5, 4.3, 1.2, "4 Te at 2.60–2.68 Å", -0.29], [2.5, 4.2, 3.2, "4 Te at 2.60–2.67 Å", -0.31], [1.7, -3.2, -0.9, "4 Te at 2.60–2.62 Å", -0.36], [4.2, 0.5, -0.8, "4 Te at 2.54–2.65 Å", -0.38], [-4.6, 0.6, -1.1, "4 Te at 2.54–2.66 Å", -0.38], [0.2, 0.6, -3.2, "4 Te at 2.58–2.63 Å", -0.57], [0.3, 0.5, -3.2, "4 Te at 2.57–2.67 Å", -0.64], [0.4, 0.4, -3.4, "4 Te at 2.54–2.71 Å", -0.65]]}, "structures_in_r²SCAN": {"about": "Of the main states. Atoms are given in Å from the guest, with z along the line, and at the core y normal to {111}. The crystal's nearest neighbours are 2.84 Å apart. A Löwdin charge depends on its basis, and suits only a comparison of the two places.", "clean_core": {"period_ang": 9.27, "in_9.27_ang_of_line": {"rings_of_3_4_5_or_7_atoms": {"4": 1}, "atoms_without_their_four_usual_neighbours": {"Te bonded to 3 Cd": 2}}, "shortest_and_longest_bonds_ang": {"Cd–Te": [2.76, 2.94]}, "least_and_greatest_bond_angle_deg": [84, 134]}, "at_the_core": {"ang_from_the_core's_middle": 0.6, "side": "away from the extra half-plane (stretched)", "clean_site's_Voronoi_volume_percent_over_the_crystal's": -3.2, "clean_site's_neighbours": {"Te": 4}, "electron's_potential_energy_at_the_clean_site_over_the_far_atoms'_eV": 0.51, "nearest_atoms": "4 Te at 2.57–2.63 Å", "ang_off_its_site": 1.46, "host_atoms_that_moved_over_0.3_bonds": 1, "Lowdin_charge_e": 0.61, "moment_added_to_the_cell_muB": 0.0, "charge_correction_eV": 0.06, "atoms": ["Cu 0.00 0.00 0.00", "Te -2.34 -1.03 -0.28", "Te 1.36 -0.91 -1.99", "Te 1.08 -0.87 2.20", "Te -0.38 2.57 -0.40", "Te -2.54 -1.11 -3.11", "Cd 2.21 3.71 -0.30", "Cd 0.19 -0.10 -4.42", "Cd -1.74 3.65 1.79", "Cd 1.51 -3.71 -1.90", "Cd 3.76 0.01 2.34", "Cd 3.99 0.01 -2.26", "Cd -2.49 -3.81 0.57", "Cd 0.00 -0.03 4.63", "Cd 1.39 -3.65 2.70", "Cd -1.77 3.58 -2.70", "Cd -4.88 0.05 0.88", "Te 3.64 2.85 2.05", "Te -0.43 2.80 4.21"]}, "in_the_perfect_crystal": {"nearest_atoms": "4 Te at 2.61 Å", "ang_off_its_site": 0.0, "host_atoms_that_moved_over_0.3_bonds": 0, "Lowdin_charge_e": 0.6, "moment_added_to_the_cell_muB": 0.0, "charge_correction_eV": 0.06, "atoms": ["Cu 0.00 0.00 0.00", "Te -2.46 -0.87 0.00", "Te 1.22 -0.86 -2.13", "Te 1.22 -0.86 2.13", "Te 0.00 2.61 0.00", "Cd 1.33 -3.67 -2.30", "Cd 1.33 -3.67 2.30", "Cd -3.94 -0.03 2.23", "Cd 3.90 -0.02 2.30", "Cd -2.66 -3.67 0.00", "Cd -1.29 3.72 2.23", "Cd -3.94 -0.02 -2.24", "Cd 3.90 -0.02 -2.30", "Cd -1.29 3.72 -2.24", "Cd 2.58 3.73 0.00", "Cd 0.04 -0.03 -4.54", "Cd 0.04 -0.03 4.54"]}}, "run_times": ["r²SCAN relaxation of the host alone in the dipole's cell, with a search for lower electronic states, in our DFT code (576 atoms): 81 s on one H200.", "a search of a defect's sites and shapes, with the learned potential PET-MAD, 2 runs (576 atoms): 201 to 248 s each on 16 vCPUs (AMD EPYC).", "r²SCAN relaxation of the defect in the dipole's cell, with a search for lower electronic states, in our DFT code, 36 runs (576 atoms): 94 to 564 s each on one H100.", "relaxations with a learned potential, and not DFT, 6 runs (576 atoms): 3 to 10 s each on one shared H100.", "r²SCAN relaxation of the host after the guest has left, in the dipole's cell, with a search for lower electronic states, in our DFT code, 8 runs (576 atoms): 82 to 143 s each on one H100.", "HSE06 single point of the defect in the dipole's cell, with a search for lower electronic states, in our DFT code, 5 runs (576 atoms): 193 to 250 s each on one H100.", "HSE06 single point of the host alone in the dipole's cell, with a search for lower electronic states, in our DFT code (576 atoms): 143 s on one H200.", "r²SCAN relaxation of carriers that the clean core traps, in the dipole's cell, with a search for lower electronic states, in our DFT code, 7 runs (576 atoms): 87 to 180 s each on one H100.", "HSE06 single point of carriers that the clean core traps, in the dipole's cell, with a search for lower electronic states, in our DFT code, 3 runs (576 atoms): 159 to 165 s each on one H100.", "dielectric-dependent r²SCAN hybrid single point of the defect in the dipole's cell, with a search for lower electronic states, in our DFT code (576 atoms): 247 s on one H100.", "dielectric-dependent r²SCAN hybrid single point of the host alone in the dipole's cell, with a search for lower electronic states, in our DFT code (576 atoms): 204 s on one H200.", "r²SCAN relaxation of the host alone in the perfect supercell, with a search for lower electronic states, in our DFT code (576 atoms): 61 s on one H100.", "r²SCAN relaxation of the defect in the perfect supercell, with a search for lower electronic states, in our DFT code, 7 runs (576 atoms): 89 to 397 s each on one H100.", "a search with a learned potential, with no result, 3 runs: 0 s each on 4 vCPUs.", "relaxations with the learned potential PET-MAD, and not DFT, 3 runs (576 atoms): 318 to 508 s each on 16 vCPUs (Intel Xeon).", "HSE06 single point of the defect in the perfect supercell, with a search for lower electronic states, in our DFT code, which lacked memory, which ended unfinished: 6,160 s on 32 vCPUs (Intel Xeon).", "HSE06 single point of the defect in the perfect supercell, with no search for lower electronic states, in our DFT code (576 atoms): 334 s on one H100.", "HSE06 single point of the defect in the perfect supercell, at another total spin and with no search for lower electronic states, in our DFT code, 2 runs (576 atoms): 56 to 394 s each on one H100.", "HSE06 single point of the host alone in the perfect supercell, with a search for lower electronic states, in our DFT code (576 atoms): 135 s on one H200.", "HSE06 single point of the defect in the perfect supercell, with a search for lower electronic states, in our DFT code, 2 runs (576 atoms): 213 to 404 s each on one H100.", "dielectric-dependent r²SCAN hybrid single point of the defect in the perfect supercell, with a search for lower electronic states, in our DFT code (576 atoms): 264 s on one H100.", "dielectric-dependent r²SCAN hybrid single point of the host alone in the perfect supercell, with a search for lower electronic states, in our DFT code (576 atoms): 201 s on one H200."]}